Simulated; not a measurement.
{"material": "amorphous Hf₀.₈Sc₀.₂O₁.₉ on InGaSb₂", "family": "amorphous insulators on silicon, germanium and other cubic channels", "design": {"channel": "InGaSb2", "host": "Hf", "guest": "Sc", "share": 0.2, "nitrogen": 0}, "what": "one cell of amorphous Hf₀.₈Sc₀.₂O₁.₉", "formula": "Hf24Sc6O57", "method": "Quenched from the melt with the learned potential PET-MAD, which also gave the vibrations, and relaxed with its cell in r²SCAN (our DFT code). The gap with vibrations is from one snapshot, so its difference from the gap at rest is noisy. A gap is at Γ. It passes over one filled level for every 20 anions, and up to as many empty ones that are spread over fewer than ten atoms. The optical permittivity is from r²SCAN in VASP.", "check_against_measurements": {"summary": "This method failed its check, against internal photoemission from one group on 12 channels and photoemission from seven groups on silicon. Between channels, a change in the insulator's conduction edge over the channel's valence edge was 0.68 eV off (root mean square), where 0.5 was allowed and predicting no change gives 0.70. A change of insulator was 0.69 eV off for electrons, against 0.64, and 0.87 for holes, against 0.92. Without silica, both were about twice as far off as predicting no change. Against internal photoemission, the conduction edges of insulators other than silica lay 0.5 eV too low on silicon, on average, and 0.5 eV too high on germanium. Barriers for holes were 0.7 eV too high on average, and Al₂O₃'s and HfO₂'s on silicon 0.9 to 2.3 eV too high. Nine of the alloy channels weren't compared, SiGe among them. The channel's gap, which the barrier for electrons subtracts, is unchecked, as are the density, the permittivity and the bonds.", "properties": {}}, "caveats": ["By our own rule, a cell is partly crystallised if its cations' strongest Bragg peak is over half a perfect crystal's. Glassy ones have 0.15 to 0.4 of it, and some lie between.", "The hybrid's gaps of these glasses can miss those of real films by about 2 eV either way. Silica's is 9.9 eV against a measured 8.9 (Afanas'ev and Stesmans, 2000)."], "quench_ps": 13.8, "partly_crystallised": false, "density_g_cm3": 7.757, "optical_permittivity_zz": 4.011, "gap_ev": {"r2scan": 4.472, "hse06": 5.591, "dielectric_dependent_pbe0": 6.342, "dielectric_dependent_pbe0_with_vibrations": 6.024}, "cations": {"Hf": {"anions_around": 6.125, "median_bond_angstrom": 2.082}, "Sc": {"anions_around": 5.833, "median_bond_angstrom": 2.129}}, "largest_force_left_ev_angstrom": 0.052, "structure_from_learned_potential": {"lattice_angstrom": [[10.558, 0.0, 0.0], [0.0, 10.558, 0.0], [0.0, 0.0, 10.558]], "sites_fractional": [["O", 0.7486, 0.9643, 0.5542], ["O", 0.2204, 0.3682, 0.016], ["O", 0.5722, 0.0646, 0.7068], ["Hf", 0.2957, 0.7595, 0.8068], ["O", 0.9867, 0.9201, 0.9973], ["Hf", 0.2134, 0.6755, 0.3204], ["O", 0.588, 0.506, 0.6697], ["O", 0.7276, 0.467, 0.4555], ["O", 0.1294, 0.662, 0.742], ["Hf", 0.839, 0.3701, 0.103], ["O", 0.0243, 0.0294, 0.2119], ["O", 0.7789, 0.1049, 0.1449], ["O", 0.2209, 0.5016, 0.2598], ["Hf", 0.6084, 0.6767, 0.1064], ["O", 0.5189, 0.3229, 0.8487], ["Hf", 0.902, 0.3389, 0.7746], ["O", 0.5401, 0.103, 0.0059], ["O", 0.7726, 0.2219, 0.6847], ["Hf", 0.4638, 0.5933, 0.5429], ["Hf", 0.1435, 0.915, 0.1155], ["O", 0.9334, 0.3484, 0.2783], ["O", 0.9622, 0.8906, 0.7224], ["O", 0.5533, 0.566, 0.2482], ["O", 0.2533, 0.886, 0.2792], ["O", 0.1377, 0.6429, 0.4854], ["Sc", 0.8879, 0.0577, 0.6738], ["O", 0.0067, 0.249, 0.0507], ["Hf", 0.3543, 0.0356, 0.6449], ["O", 0.0861, 0.7354, 0.1839], ["O", 0.4252, 0.9131, 0.7988], ["O", 0.977, 0.6832, 0.9367], ["Hf", 0.9102, 0.6749, 0.1207], ["O", 0.9536, 0.1548, 0.5011], ["Hf", 0.5865, 0.4069, 0.3285], ["O", 0.7717, 0.5433, 0.1159], ["O", 0.7929, 0.2697, 0.9362], ["O", 0.9983, 0.898, 0.457], ["O", 0.6421, 0.7157, 0.5212], ["Sc", 0.119, 0.5448, 0.924], ["O", 0.697, 0.2279, 0.4047], ["O", 0.3008, 0.5908, 0.9022], ["Sc", 0.1492, 0.4877, 0.6215], ["Hf", 0.6071, 0.0915, 0.506], ["Sc", 0.5837, 0.8481, 0.6814], ["O", 0.5018, 0.8213, 0.1616], ["O", 0.228, 0.8797, 0.6573], ["O", 0.5485, 0.6032, 0.9502], ["Hf", 0.8598, 0.3209, 0.4505], ["Hf", 0.0791, 0.0646, 0.3879], ["O", 0.3839, 0.7037, 0.4048], ["Hf", 0.5995, 0.1437, 0.1853], ["Hf", 0.3193, 0.2671, 0.4257], ["Hf", 0.9028, 0.0883, 0.0127], ["O", 0.788, 0.0164, 0.864], ["O", 0.437, 0.4311, 0.445], ["Hf", 0.8053, 0.8059, 0.4488], ["O", 0.3355, 0.5041, 0.662], ["Hf", 0.7638, 0.5715, 0.6399], ["Hf", 0.4642, 0.5001, 0.8213], ["O", 0.8196, 0.749, 0.2775], ["Sc", 0.3746, 0.0148, 0.9492], ["Hf", 0.1263, 0.361, 0.1818], ["Hf", 0.8575, 0.8189, 0.8723], ["Hf", 0.0697, 0.7869, 0.6035], ["O", 0.6667, 0.3255, 0.1692], ["O", 0.0006, 0.1584, 0.8155], ["O", 0.5759, 0.0165, 0.3277], ["Hf", 0.1631, 0.224, 0.9071], ["O", 0.445, 0.187, 0.548], ["Sc", 0.4405, 0.8727, 0.3284], ["O", 0.7305, 0.744, 0.7521], ["O", 0.3008, 0.1359, 0.8052], ["O", 0.8983, 0.6883, 0.5585], ["O", 0.2373, 0.0838, 0.4953], ["Hf", 0.6358, 0.1805, 0.8432], ["O", 0.7636, 0.7777, 0.0342], ["O", 0.4768, 0.9306, 0.531], ["O", 0.2636, 0.8511, 0.9729], ["O", 0.4518, 0.7045, 0.7056], ["O", 0.2169, 0.0861, 0.0341], ["O", 0.1795, 0.3504, 0.512], ["O", 0.1812, 0.2165, 0.2934], ["O", 0.0055, 0.4948, 0.0877], ["O", 0.8176, 0.4984, 0.807], ["O", 0.0909, 0.395, 0.8015], ["O", 0.9261, 0.4259, 0.5996], ["O", 0.462, 0.2521, 0.2791]]}, "structure_after_r2scan": {"lattice_angstrom": [[10.574, 0.023, -0.04], [0.023, 10.645, 0.106], [-0.04, 0.106, 10.395]], "sites_fractional": [["O", 0.7483, 0.9656, 0.5536], ["O", 0.2256, 0.362, 0.0187], ["O", 0.5727, 0.0636, 0.7078], ["Hf", 0.2971, 0.7567, 0.8061], ["O", 0.986, 0.9209, 0.9962], ["Hf", 0.2156, 0.673, 0.3186], ["O", 0.5917, 0.5091, 0.6783], ["O", 0.7231, 0.4655, 0.4595], ["O", 0.1289, 0.6598, 0.7416], ["Hf", 0.8364, 0.3735, 0.0994], ["O", 0.0226, 0.0329, 0.2047], ["O", 0.777, 0.1092, 0.1485], ["O", 0.2227, 0.4997, 0.2616], ["Hf", 0.6077, 0.6807, 0.1078], ["O", 0.5227, 0.3225, 0.8512], ["Hf", 0.9073, 0.3351, 0.7748], ["O", 0.5405, 0.1014, 0.004], ["O", 0.7758, 0.2245, 0.6795], ["Hf", 0.4696, 0.5903, 0.5421], ["Hf", 0.1421, 0.9121, 0.1138], ["O", 0.9277, 0.3471, 0.2783], ["O", 0.9636, 0.8912, 0.72], ["O", 0.5535, 0.5726, 0.2548], ["O", 0.252, 0.8848, 0.2792], ["O", 0.1347, 0.643, 0.4826], ["Sc", 0.8891, 0.0589, 0.6741], ["O", 0.0083, 0.2519, 0.0489], ["Hf", 0.3531, 0.0333, 0.6449], ["O", 0.0849, 0.7334, 0.184], ["O", 0.4275, 0.9082, 0.8009], ["O", 0.9744, 0.6875, 0.9358], ["Hf", 0.9087, 0.6741, 0.1213], ["O", 0.9538, 0.1553, 0.4993], ["Hf", 0.5855, 0.408, 0.3265], ["O", 0.77, 0.5452, 0.1194], ["O", 0.7943, 0.2659, 0.9353], ["O", 0.9975, 0.8999, 0.4533], ["O", 0.6428, 0.7172, 0.5204], ["Sc", 0.1142, 0.5479, 0.9186], ["O", 0.6928, 0.2294, 0.403], ["O", 0.2982, 0.5885, 0.9052], ["Sc", 0.1508, 0.4869, 0.6195], ["Hf", 0.6053, 0.0906, 0.5049], ["Sc", 0.5822, 0.8448, 0.6819], ["O", 0.4984, 0.8251, 0.1573], ["O", 0.2289, 0.8768, 0.6551], ["O", 0.5462, 0.6045, 0.9532], ["Hf", 0.8554, 0.3205, 0.4535], ["Hf", 0.0775, 0.0681, 0.3851], ["O", 0.3835, 0.7036, 0.4065], ["Hf", 0.5974, 0.1491, 0.1832], ["Hf", 0.3201, 0.269, 0.423], ["Hf", 0.9059, 0.0899, 0.0214], ["O", 0.7898, 0.0187, 0.8638], ["O", 0.4392, 0.4287, 0.4474], ["Hf", 0.8041, 0.808, 0.4494], ["O", 0.3381, 0.5045, 0.6626], ["Hf", 0.7671, 0.5715, 0.6459], ["Hf", 0.4628, 0.4978, 0.8263], ["O", 0.8187, 0.7478, 0.2784], ["Sc", 0.3771, 0.0068, 0.9533], ["Hf", 0.1256, 0.3642, 0.18], ["Hf", 0.8564, 0.8252, 0.8723], ["Hf", 0.0698, 0.7872, 0.6011], ["O", 0.6638, 0.3299, 0.1638], ["O", 0.0038, 0.1573, 0.8153], ["O", 0.5709, 0.0196, 0.325], ["Hf", 0.1672, 0.2213, 0.9092], ["O", 0.443, 0.1836, 0.5463], ["Sc", 0.439, 0.8726, 0.3291], ["O", 0.7318, 0.7424, 0.754], ["O", 0.3019, 0.1309, 0.8059], ["O", 0.8985, 0.6894, 0.5608], ["O", 0.2348, 0.0837, 0.4945], ["Hf", 0.6374, 0.1787, 0.8427], ["O", 0.7618, 0.7797, 0.0349], ["O", 0.4764, 0.9303, 0.5311], ["O", 0.2601, 0.8484, 0.9716], ["O", 0.4513, 0.7029, 0.7039], ["O", 0.2206, 0.0813, 0.0371], ["O", 0.1812, 0.3519, 0.51], ["O", 0.1794, 0.2174, 0.2917], ["O", 0.0041, 0.496, 0.0858], ["O", 0.8276, 0.495, 0.8139], ["O", 0.0951, 0.3932, 0.8008], ["O", 0.9284, 0.426, 0.5987], ["O", 0.4593, 0.2571, 0.2749]]}, "run_times": ["r²SCAN and HSE06 on the channel's crystal in our DFT code (8 atoms): 296 s on 16 vCPUs (Intel Xeon).", "melt, quench and vibrations of the glass with PET-MAD, 6 runs (87 atoms): 2,039 to 2,196 s each on 4 vCPUs (AMD EPYC).", "r²SCAN relaxation of the glass in our DFT code, 6 runs (87 atoms): 123 to 295 s each on 16 vCPUs (AMD EPYC, Intel Xeon).", "levels of the glass in our DFT code, once with HSE06 and twice with dielectric-dependent PBE0, 6 runs (87 atoms): 292 to 955 s each on 16 vCPUs (AMD EPYC, Intel Xeon).", "melt and quench of the insulator on the channel with PET-MAD, 10 runs (274 atoms): 1,063 to 1,516 s each on 16 vCPUs (AMD EPYC, Intel Xeon).", "r²SCAN relaxation of the stack in our DFT code, 10 runs (274 atoms): 603 to 1,373 s each on 16 vCPUs (AMD EPYC, Intel Xeon)."]}